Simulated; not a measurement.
{"formula": "Pb8Zn(BO3)6", "space_group": "R-3", "property": "band gap under pressure", "method": {"name": "r²SCAN, from cells of slightly less and more volume with the shape and atoms relaxed, at 0 K", "program": "dft", "known_error": "In our tests of r²SCAN on nine mostly stiff crystals without moments, the gap's dE/d ln V was on average 1.0 eV from the measured one and its dE/dP 7 meV per GPa, though a soft crystal's error per GPa can be many times that."}, "notes": ["The slopes leave out spin–orbit coupling, which can change them.", "The remaining notes are on the crystal's structure and ground state.", "The gap in r²SCAN is typically 20 to 30% too narrow, by our tests.", "With spin–orbit coupling a gap in r²SCAN is usually too narrow, so it needn't be nearer the real one than the gap without."], "structure": {"cell": {"a": 9.59, "c": 18.251}, "sites": [["Pb", "6c", 0, 0, 0.1907], ["Pb", "18f", 0.0333, 0.2695, 0.5853], ["Zn", "3a", 0, 0, 0], ["B", "18f", 0.0183, 0.6034, 0.5724], ["O", "18f", 0.0081, 0.3999, 0.129], ["O", "18f", 0.03, 0.187, 0.072], ["O", "18f", 0.0663, 0.5596, 0.4138]], "relaxed_in": "r²SCAN", "starting_structure": "a calculated one from the Materials Cloud three-dimensional crystals database, as copied in the data set Massive Atomic Diversity"}, "values": {"gap_slope_with_pressure_meV_per_GPa": -109, "gap_slope_with_log_volume_eV": 5.2, "least_direct_gap_slope_with_log_volume_eV": 4.33, "hydrostatic_bulk_modulus_GPa": 47.5}, "ground_state": {"method": "r²SCAN", "program": "dft", "energy_above_hull_meV_per_atom": 6, "band_gap_eV": 3.3, "band_gap_with_spin_orbit_eV": 3.19, "magnetic_order": "none"}, "notes_on_the_results": {"notes": ["With 2% less and more volume (steps of 0.02 in ln V), and the shape and atoms relaxed, the pressure changes by +1.00 and −0.90 GPa, which is a bulk modulus of 47.5 GPa. Each 1% of volume changes a by 0.30% and c by 0.40%.", "The r²SCAN gap changes by −109 meV when squeezed and by +99 meV when stretched, so dE/d ln V is 5.20 eV and dE/dP is −109.3 meV per GPa.", "The least direct gap changes by −90 meV when squeezed and by +83 meV when stretched, so its dE/d ln V is 4.33 eV and its dE/dP is −91.0 meV per GPa."]}, "run_times": {"this_property": ["r²SCAN relaxation in a fixed cell, 7 runs (33 atoms, 80 k-points): from 20 s (4 steps) to 53 s (5 steps) on 16 vCPUs (AMD EPYC), summing to 3.4 min.", "r²SCAN single point with band energies, 3 runs (33 atoms, 3×3×3 k-mesh, bands at 34 k-points): 10 to 13 s each on 16 vCPUs (AMD EPYC), summing to 33 s.", "Together these used 63 vCPU-minutes."]}}